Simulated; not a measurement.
{"material": "Sm on AlGaSb₂(001)", "family": "semiconductors under one contact", "design": {"semiconductor": "AlGaSb2", "face": "(001)", "contact": "Sm"}, "name": "Sm on AlGaSb₂(001)", "semiconductor": "AlGaSb2", "semiconductor_face": "(001)", "contact": "Sm", "contact_structure": "double hcp", "contact_space_group": "P6_3/mmc", "spin": "none, so any magnetic order is left out", "terminating_element": null, "segregated_element": null, "method": "Periodic cells of alternating semiconductor and contact, each with two interfaces and its own orientation of the contact, which takes the strain. The learned potential PET-MAD chose each cell's endings and arrangement. Our DFT code then relaxed all but the semiconductor's middle in r²SCAN (PAW, 480 eV). A barrier joins r²SCAN's Fermi level to the bulk's HSE06 band edges through the electrostatic potential in that middle, with spin–orbit coupling in the valence edge. It and the interface energy are means of the cell's two interfaces. The interface energy is against the bulk semiconductor and the strained contact, whose strain energy is the learned potential's, at the chemical potentials given, which are in the middle of any range that is left free, and against the pure element for any added atoms. That with no reservoir has each cell at the potentials that favour it least, of those that the two crystals allow with the difference between the two mixed elements held as given. A relaxation has settled once its forces are under 0.12 eV/Å and the next step promises under 0.03 eV, or once they are under 0.35 eV/Å and two steps have gained under 0.03 eV.", "check_against_measurements": {"summary": "The calculated electron barriers were compared with 84 published values, for cleanly laid metals and a few silicides on 16 semiconductors, and their difference between two semiconductors under one contact was 0.42 eV off (root mean square), or 0.38 eV without two partly finished cases. Diamond, SiC, GaN and ZnO were then set aside, as their barriers had been 0.6 to 1.2 eV off in separate checks of changing the contact, and on the other eleven it was 0.30 eV off, against 0.58 eV for predicting none, with barriers that were 0.16 eV too low on average, and nearly 0.4 eV on ZnS, ZnTe and CdTe. The difference between two contacts on one III–V crystal was worse than predicting none, and so was that between two nitrides or other such compounds on Si or Ge. On Ge, counting a later comparison, six of the seven contacts that were calculated under 0.35 eV measure 0.49 to 0.60. The ordered alloys, InAs, GaSb, AlSb, AlP, BP, BAs, BeTe, CdSe, the polar faces of CdS, compound contacts on any of these but Si and Ge, hole barriers, interface energies and the effect of changing the face are unchecked.", "properties": {"electron barrier": {"bar": "missed, with an error in a change of 0.42 eV, against a bar of 0.40 and 1.50 for predicting no change, once two partly finished cases are counted", "least_change_taken_as_resolved": "0.45 eV"}}, "failed": {"a barrier's change between two contacts on one III–V crystal": "an error in a change of 0.22 eV, against a bar of 0.40 and 0.17 for predicting no change", "a barrier's change between two nitrides or other such compounds on Si or Ge": "an error in a change of 0.36 eV, against a bar of 0.40 and 0.26 for predicting no change"}}, "known_limit": "Where our DFT code holds a lanthanide's 4f shell in the core, it uses pslibrary's PAW files with an added f projector. That projector was set by agreement with VASP, so a repeat in VASP isn't wholly independent.", "notes": ["the 4f electrons of Sm are held in the core, as for a trivalent atom", "every interface is clean and at 0 K; the search lets the outer 3 to 4 Å of each crystal mix, which for a reactive metal can take up most or all of the contact, as that may be only 11 Å thick", "the search is short and can miss the lowest arrangement, and the barriers have no image lowering or band bending", "the k-mesh is shifted to leave out the zone's centre, so states at a band's very edge aren't sampled; a negative barrier means that the Fermi level lies in the band, and its size is rough", "VASP supplied the band edges' small steps from the k-mesh to the true extrema, and the spin–orbit shift", "the learned potential was given Y in place of Sm", "the two mixed elements' chemical potentials differ as the energies of formation of AlSb and GaSb do, or as nearly as the contact allows", "AlGaSb₂ is an ordered crystal, which stands for the alloy with equal parts", "a parent compound's calculated gap is 0.2 to 0.4 eV too narrow, so this crystal's is probably narrower than the real alloy's"], "caution": "Some of these results are doubtful; see the notes after them.", "electron_barrier_eV": 0.13, "hole_barrier_eV": 0.72, "hse06_band_gap_eV": 0.85, "interface_energy_J_per_m2": -2.65, "interface_energy_with_no_reservoir_J_per_m2": -2.52, "values_are": "means over the cells", "cells_without_a_result": 0, "barrier_standard_error_eV": 0.14, "barrier_standard_error_is": "from the 0.14 eV by which such a contact's cells usually scatter", "chemical_potentials_against_the_elements_eV": {"Al": -0.3, "Ga": -0.23, "Sb": -0.23, "Sm": 0.0}, "cells": [{"contact_face": "(0001)", "contact_strains_percent": [1.3, -2.6], "area_angstrom2": 57.0, "formula": "Al12Ga12Sb28Sm41", "electron_barrier_eV": 0.13, "hole_barrier_eV": 0.72, "interface_energy_J_per_m2": -2.65, "rough_electron_barriers_at_the_semiconductors_upper_and_lower_faces_from_the_field_in_its_middle_eV": [0.02, 0.24], "k_mesh": [4, 4, 1], "largest_force_eV_per_angstrom": 0.107, "relaxation_settled": true, "thickest_mixed_layer_angstrom": 3.3, "contact_atoms": 41, "contact_atoms_over_3.6_angstrom_from_the_semiconductors": 20, "structure_from_the_learned_potential": {"lattice_angstrom": [[4.358, 4.358, 0.0], [-8.716, 4.358, 0.0], [3.411, -2.83, 49.34]], "species": ["Sm", "Sm", "Sm", "Sm", "Sm", "Sb", "Sb", "Sb", "Sm", "Sm", "Sb", "Sm", "Sm", "Sm", "Al", "Al", "Al", "Sb", "Sb", "Sb", "Ga", "Ga", "Ga", "Sb", "Sb", "Sb", "Al", "Al", "Al", "Sb", "Sb", "Sb", "Ga", "Ga", "Ga", "Sb", "Sb", "Sb", "Al", "Al", "Al", "Sb", "Sb", "Sb", "Ga", "Ga", "Ga", "Sb", "Sb", "Sb", "Al", "Al", "Al", "Sb", "Sb", "Sb", "Ga", "Ga", "Ga", "Sm", "Sm", "Sm", "Sm", "Sm", "Sm", "Sb", "Sb", "Sb", "Sm", "Sm", "Sm", "Sm", "Sm", "Sm", "Sm", "Sm", "Sm", "Sm", "Sm", "Sm", "Sm", "Sm", "Sm", "Sm", "Sm", "Sm", "Sm", "Sm", "Sm", "Sm", "Sm", "Sm", "Sm"], "cartesian_positions_angstrom": [[-3.996, 7.373, -17.668], [-4.832, 3.442, -17.614], [2.188, 5.519, -17.66], [-1.733, 4.696, -17.616], [-6.667, 7.19, -15.089], [-4.221, 5.233, -15.205], [0.048, 5.276, -15.197], [4.247, 5.061, -15.292], [-2.114, 7.365, -14.364], [-2.186, 3.01, -14.339], [2.203, 3.108, -12.16], [-4.266, 5.263, -12.05], [4.399, 5.214, -12.146], [-0.069, 5.145, -12.048], [-2.21, 2.876, -11.357], [-2.126, 7.485, -11.246], [-6.536, 5.742, -10.016], [-4.314, 2.394, -9.447], [-0.252, 2.202, -9.244], [-4.14, 6.567, -9.175], [-4.317, 4.395, -7.654], [-0.051, 0.046, -7.659], [0.009, 4.488, -7.776], [-6.537, 4.358, -6.152], [2.179, 4.358, -6.152], [-2.179, 4.358, -6.152], [-2.179, 6.537, -4.608], [-6.537, 6.537, -4.608], [-2.179, 2.179, -4.608], [-4.358, 2.179, -3.064], [-4.358, 6.537, -3.064], [0.0, 2.179, -3.064], [-4.358, 4.358, -1.532], [0.0, 0.0, -1.532], [0.0, 4.358, -1.532], [-6.537, 4.358, 0.0], [2.179, 4.358, 0.0], [-2.179, 4.358, 0.0], [-2.179, 6.537, 1.544], [-6.537, 6.537, 1.544], [-2.179, 2.179, 1.544], [-4.358, 2.179, 3.088], [-4.358, 6.537, 3.088], [0.0, 2.179, 3.088], [-4.358, 4.358, 4.62], [0.0, 0.0, 4.62], [0.0, 4.358, 4.62], [-6.537, 4.358, 6.152], [2.179, 4.358, 6.152], [-2.179, 4.358, 6.152], [-2.181, 6.538, 7.662], [-6.541, 6.538, 7.662], [-2.177, 2.179, 7.662], [-4.363, 6.524, 9.245], [-0.002, 2.157, 9.251], [0.0, 6.516, 9.243], [-4.363, 4.351, 11.096], [4.35, 4.343, 11.126], [-0.005, 4.348, 11.112], [-2.18, 6.533, 11.512], [2.173, 2.167, 11.524], [-2.183, 2.177, 11.522], [-4.36, 4.361, 13.941], [-0.012, -0.009, 13.968], [0.002, 4.354, 13.956], [-2.156, 6.543, 14.641], [-2.164, 2.226, 14.653], [-6.582, 6.482, 14.656], [-0.077, 2.264, 17.131], [-6.301, 4.134, 17.142], [-2.664, 4.789, 17.185], [-5.305, 7.498, 17.304], [0.641, 5.834, 17.251], [-4.248, 3.443, 20.074], [-0.738, 4.273, 20.086], [-6.85, 6.046, 20.092], [-3.312, 6.891, 20.077], [2.737, 5.192, 20.069], [0.736, 5.778, 22.966], [-0.135, 2.285, 22.976], [-6.232, 4.031, 22.976], [-2.754, 4.894, 22.971], [-5.364, 7.52, 22.959], [-4.209, 3.433, 25.946], [-0.739, 4.278, 25.892], [-6.815, 6.037, 25.916], [-3.369, 6.906, 25.888], [2.75, 5.186, 25.915], [-2.223, 2.826, 28.937], [1.268, 3.698, 28.809], [-4.828, 5.432, 28.932], [-1.345, 6.307, 28.68], [-8.313, 4.558, 28.811]]}, "structure_relaxed_in_r2scan": {"lattice_angstrom": [[4.358, 4.358, 0.0], [-8.716, 4.358, 0.0], [3.465, -2.78, 49.534]], "species": ["Sm", "Sm", "Sm", "Sm", "Sm", "Sb", "Sb", "Sb", "Sm", "Sm", "Sb", "Sm", "Sm", "Sm", "Al", "Al", "Al", "Sb", "Sb", "Sb", "Ga", "Ga", "Ga", "Sb", "Sb", "Sb", "Al", "Al", "Al", "Sb", "Sb", "Sb", "Ga", "Ga", "Ga", "Sb", "Sb", "Sb", "Al", "Al", "Al", "Sb", "Sb", "Sb", "Ga", "Ga", "Ga", "Sb", "Sb", "Sb", "Al", "Al", "Al", "Sb", "Sb", "Sb", "Ga", "Ga", "Ga", "Sm", "Sm", "Sm", "Sm", "Sm", "Sm", "Sb", "Sb", "Sb", "Sm", "Sm", "Sm", "Sm", "Sm", "Sm", "Sm", "Sm", "Sm", "Sm", "Sm", "Sm", "Sm", "Sm", "Sm", "Sm", "Sm", "Sm", "Sm", "Sm", "Sm", "Sm", "Sm", "Sm", "Sm"], "cartesian_positions_angstrom": [[-3.957, 7.378, -17.763], [-4.856, 3.362, -17.69], [2.213, 5.543, -17.777], [-1.781, 4.624, -17.724], [-6.7, 7.168, -15.223], [-4.186, 5.221, -15.273], [0.027, 5.292, -15.246], [4.21, 5.044, -15.314], [-2.111, 7.408, -14.345], [-2.168, 3.013, -14.319], [2.16, 3.061, -12.233], [-4.314, 5.278, -12.096], [4.361, 5.141, -12.169], [-0.073, 5.148, -12.044], [-2.214, 2.81, -11.278], [-2.13, 7.488, -11.165], [-6.535, 5.804, -10.055], [-4.332, 2.384, -9.388], [-0.226, 2.242, -9.195], [-4.129, 6.618, -9.151], [-4.309, 4.422, -7.662], [-0.051, 0.073, -7.649], [0.009, 4.513, -7.746], [-6.537, 4.358, -6.152], [2.179, 4.358, -6.152], [-2.179, 4.358, -6.152], [-2.179, 6.537, -4.608], [-6.537, 6.537, -4.608], [-2.179, 2.179, -4.608], [-4.358, 2.179, -3.064], [-4.358, 6.537, -3.064], [0.0, 2.179, -3.064], [-4.358, 4.358, -1.532], [0.0, 0.0, -1.532], [0.0, 4.358, -1.532], [-6.537, 4.358, 0.0], [2.179, 4.358, 0.0], [-2.179, 4.358, 0.0], [-2.179, 6.537, 1.544], [-6.537, 6.537, 1.544], [-2.179, 2.179, 1.544], [-4.358, 2.179, 3.088], [-4.358, 6.537, 3.088], [0.0, 2.179, 3.088], [-4.358, 4.358, 4.62], [0.0, 0.0, 4.62], [0.0, 4.358, 4.62], [-6.537, 4.358, 6.152], [2.179, 4.358, 6.152], [-2.179, 4.358, 6.152], [-2.183, 6.537, 7.652], [-6.539, 6.536, 7.654], [-2.181, 2.179, 7.654], [-4.361, 6.529, 9.19], [-0.002, 2.177, 9.191], [-0.004, 6.544, 9.187], [-4.366, 4.359, 11.062], [4.357, 4.352, 11.075], [-0.026, 4.355, 11.069], [-2.182, 6.537, 11.496], [2.169, 2.179, 11.501], [-2.188, 2.174, 11.493], [-4.366, 4.389, 13.935], [-0.052, -0.015, 13.936], [0.036, 4.37, 13.932], [-2.162, 6.546, 14.666], [-2.164, 2.248, 14.664], [-6.616, 6.465, 14.676], [-0.077, 2.289, 17.159], [-6.273, 4.137, 17.167], [-2.706, 4.715, 17.226], [-5.242, 7.512, 17.271], [0.567, 5.793, 17.27], [-4.237, 3.459, 20.162], [-0.709, 4.287, 20.177], [-6.853, 6.037, 20.108], [-3.31, 6.865, 20.092], [2.747, 5.204, 20.098], [0.728, 5.791, 23.068], [-0.146, 2.281, 23.057], [-6.251, 4.034, 23.074], [-2.765, 4.894, 23.064], [-5.38, 7.529, 23.028], [-4.23, 3.423, 26.022], [-0.761, 4.282, 25.951], [-6.824, 6.039, 25.968], [-3.372, 6.901, 25.948], [2.738, 5.183, 25.971], [-2.221, 2.815, 28.983], [1.289, 3.691, 28.837], [-4.809, 5.402, 28.958], [-1.302, 6.319, 28.76], [-8.295, 4.559, 28.833]]}}], "notes_on_the_results": {"notes": ["in cell 1 the two interfaces together are rich in the semiconductor's anions, as the search could choose among a face's endings and add atoms; a real contact with fewer to draw on could have another barrier", "at electron barriers under 0.15 eV the Fermi level is inside r²SCAN's own conduction band, whose electrons may hold the barrier up", "in its cell the two crystals have mixed, so the interface isn't abrupt: the barrier there is that of the mixed layer found, and not of the contact's own crystal and face, and the interface energy includes the heat of that reaction, as far as this thin cell and short search let it go", "the search could add or remove atoms at the chemical potentials given, as if from a reservoir, and the interface energy includes what that gained; had the two crystals been their only source, with pure elements left over or the alloy's proportions shifted, the same cells would give −2.52 J/m², or less if those elements reacted in turn", "along (001) this ordered alloy is a stack of pure planes, and the search tried only three of each face's four endings, so which parent compound's layer meets the contact, and a surplus of up to a plane, may come from that limit or from only a slight preference"]}, "run_times": ["structure search with the learned potential PET-MAD (93 atoms): 479 s on 16 vCPUs (AMD EPYC).", "r²SCAN relaxation in our DFT code (93 atoms): 99 s on 16 vCPUs (AMD EPYC).", "r²SCAN single point in our DFT code (93 atoms): 717 s on 16 vCPUs (AMD EPYC)."]}